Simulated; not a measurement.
{"formula": "IrCl6F2", "space_group": "P2_1/c", "property": "refractive index and optical absorption", "method": {"name": "r²SCAN+rVV10 by independent particles, moved to HSE06's gap, without excitons, local fields, phonons or spin–orbit coupling", "program": "The DFT code (and the DFT code for the ground state's spin–orbit coupling)", "known_error": "We have no test on magnets, and in our tests on 54 other crystals with direct gaps over 1.2 eV, it missed the refractive index measured below the gap by 3% on average."}, "notes": ["Spin–orbit coupling, which is left out, may change the gap and this spectrum.", "The onsets share the error of HSE06's gap. In our one test on a magnet of a 4d or 5d metal HSE06's gap was about 2 eV wider than the measured one, and in 44 magnetic insulators of 3d metals it missed by 0.7 eV on average.", "The remaining notes are on the crystal's structure and ground state.", "DFT overbinds the Cl₃⁻ ion. In our test of the free ion, Cl⁻ and Cl₂ bind by 1.07 eV in CCSD(T), but by 1.50 in r²SCAN and 1.29 in HSE06. So a crystal that holds it can seem more stable than it is, by about that difference for each ion. In our tests on three salts of Br₃⁻ and I₃⁻, which are measured from the solid halogens, r²SCAN and HSE06 differed by under 0.1 eV, against 0.6 to 0.7 for those of F₃⁻.", "Without a U, the gap in r²SCAN+rVV10 of a compound with moments on an open d shell can be several times too narrow.", "The magnetic orders were compared without spin–orbit coupling, which is strong on Ir, and can change which is lowest.", "r²SCAN+rVV10 can choose the wrong magnetic order, or give one to a crystal that really has none."], "caution": "Some of these results are doubtful; see the notes after them.", "structure": {"cell": {"a": 6.623, "b": 6.679, "c": 9.296, "beta": 109.33}, "sites": [["Ir", "2a", 0, 0, 0], ["Cl", "4e", 0.1828, 0.1992, 0.5231], ["Cl", "4e", 0.2972, 0.6833, 0.5032], ["Cl", "4e", 0.4263, 0.1813, 0.7473], ["F", "4e", 0.075, 0.5263, 0.7164]], "relaxed_in": "r²SCAN+rVV10", "starting_structure": "a calculated one from the Alexandria database"}, "values": {"refractive_index_at_long_wavelengths": 2.33, "electronic_permittivity": 5.66, "refractive_index_at_589_nm": 2.47, "refractive_index_at_589_nm_by_polarisation": {"at 34° from c": 1.99, "along b": 2.17, "at 53° from a": 3.21}, "birefringence_at_long_wavelengths": 1.117, "birefringence_at_589_nm": 1.221, "abbe_number": null, "onset_of_direct_absorption_at_1_per_μm_eV": 1.72, "onset_above_band_gap_eV": 0.05, "onset_of_direct_absorption_at_10_per_μm_eV": 1.74, "direct_absorption_at_589_nm_per_μm": 16, "efficiency_of_an_ideal_solar_cell_0.5_μm_thick_by_direct_absorption_percent": 27.3}, "ground_state": {"method": "r²SCAN+rVV10", "program": "The DFT code, and the DFT code for spin–orbit coupling, in r²SCAN's locally collinear form", "energy_above_hull_meV_per_atom": 54, "magnetic_order": "antiferromagnetic", "kind_of_order_is_decided_in_this_method": false}, "notes_on_the_results": {"notes": ["Every transition is moved up by 1.27 eV, which makes the least direct gap 1.72 eV, as in HSE06. The band gap in HSE06 is 1.67 eV, and without phonons nothing is absorbed between the two.", "The transition across r²SCAN+rVV10's least direct gap is weak: its Kane energy 2|p|²/m is 0.02 eV, as a mean over polarisations. No transition at that point up to 3.0 eV higher has a mean Kane energy of 1 eV. But absorption is strong just above that gap, so the transition across the least direct gap doesn't describe the edge.", "The polarisations' onsets lie close together: their spread, from where one reaches 1 per μm to where all do, is 0.03 eV.", "Up to 9 eV, the mean ε₂, smoothed by 0.1 eV, has 5 peaks, of which the lowest in energy and the most prominent are 3.7 at 1.8 eV, 6.2 at 3.7 eV, 9.6 at 5.4 eV and 3.7 at 8.6 eV.", "Light of 589 nm lies above the direct gap, so the index there is the real part of a complex one, which we haven't tested and which can change fast with the wavelength. The mean index rises by 0.2309 from 656 to 486 nm, for an Abbe number of 6.3, which doesn't count, since the crystal absorbs at or near those wavelengths.", "The mean indices, the absorption, its onsets and the efficiency are from n and k averaged over the three principal polarisations, whose permittivities are the eigenvalues of the complex tensor. The electronic permittivity is the mean of those eigenvalues in the static limit, and so needn't be the mean index squared. At 589 nm the three polarisations have indices of 2.03, 2.17 and 3.21, and coefficients 4πk/λ of 0.99, 14 and 32 per μm. The principal polarisations aren't all linear here, so their indices differ from those of linear ones, which give the birefringence. Where the polarisations differ much, a real film or powder can be far from their mean, depending on its grains' size and orientation.", "Sunlight (AM1.5G) offers 23.5 mA/cm² above the band gap of 1.67 eV, of which a film 500 nm thick on a mirror, with no reflection at its front, absorbs 21.7. With only the radiative loss of a perfect absorber with that gap, a film's efficiency would be 27.3%. That is as uncertain as the absorption near the edge.", "The shift exceeds the gap that it corrects, so the strength of the absorption near the edge is uncertain. Where that absorption is strong, the index is uncertain too, even at long wavelengths. In a magnet one shift for all transitions is crude, and those within an ion's own shell, which colour many such crystals, are missing. Local fields would lower the index and the absorption most for light polarised perpendicular to its layers. In our tests on four layered semiconductors, that index less the one within the layers was 0.2 to 0.6 too high, so a large birefringence may be half the real one, and a small one many times too small or of the wrong sign. If p, d or f levels of Ir form a band edge, spin–orbit coupling mixes them, which can brighten a weak or forbidden transition, though not one that parity forbids.", "The remaining notes are on the crystal's structure and ground state.", "The magnetic order is undecided, since the lowest states are too close to rank with confidence.", "The gap depends on the order: in r²SCAN+rVV10 and on the same k-points, another state, with a net moment of 1.0 μB per formula unit, has a gap that is 0.09 eV narrower.", "Spin–orbit coupling takes the ground state's largest spin moment from 0.44 to 0.27 μB.", "The two runs' gaps are 0.48 eV with the coupling and 0.42 eV without it, and the gap that is given adds that change to the ground state's own. With the coupling, single spins ended up to 66° from their starting order and axis, so its changes include that.", "With spin–orbit coupling, Ir's spin density can point many ways within each atom, and r²SCAN has no unique form for that. The run with it takes the locally collinear form, which follows the spin's direction at each point. The gap and Ir's spin can depend strongly on that choice, and on the code. The projected form, which is the DFT code's default and takes only the spin along one axis, tends to give narrower gaps, and the multicollinear form wider ones. None is known to be the most accurate."]}, "run_times": {"this_property": ["HSE06 single point with band energies (36 atoms, 12 k-points, bands at 8 k-points, spin-polarised): 2.1 min on 32 vCPUs (Intel Xeon).", "r²SCAN+rVV10 single point with independent-particle optics (36 atoms, 48 k-points, 24-point k-mesh for the optics, 312 bands, k·p interpolation between the k-points, spin-polarised): 91 s on 16 vCPUs (Intel Xeon).", "r²SCAN+rVV10 single point with independent-particle optics (36 atoms, 48 k-points, 1 k-point for the optics, 64 empty bands, spin-polarised): 99 s on 16 vCPUs (Intel Xeon).", "Together these used 1.9 vCPU-hours."]}}